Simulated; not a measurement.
{"formula": "AsTeS3", "space_group": "P2_1/c", "property": "surface energy and band edges", "of": {"face": "(0 1 1)", "terminations": ["As, with S at 0.71 Å, S at 1.27 Å, S at 1.91 Å, Te at 2.81 Å and S at 3.41 Å beneath it as cut", "S, with Te at 1.47 Å, AsS at 2.52 Å, S at 2.70 Å and As at 4.49 Å beneath it as cut"]}, "method": {"name": "r²SCAN+rVV10 on a slab", "program": "dft"}, "notes": ["The cut isn't flat, but goes round some atoms.", "The cut breaks no bond between nearest neighbours.", "The slab's two sides differ, so its energy and stress are their means, and any pair of numbers is in the order of the terminations.", "The slab is bare and stoichiometric. A learned potential (PET-OMat) chose its cut and starting positions, from which r²SCAN+rVV10 relaxed it, with its middle held.", "The values leave out spin–orbit coupling."], "caution": "Some of these results are doubtful; see the notes after them.", "values": {"mean_surface_energy_J_per_m2": null, "ionisation_energy_eV": null, "electron_affinity_eV": null}, "structure": {"cell": {"a": 3.569, "b": 16.459, "c": 9.016, "beta": 91.26}, "sites": [["As", "4e", 0.2515, 0.1237, 0.4737], ["Te", "4e", 0.2913, 0.5839, 0.6313], ["S", "4e", 0.2465, 0.7059, 0.9482], ["S", "4e", 0.2528, 0.029, 0.6586], ["S", "4e", 0.2747, 0.0949, 0.0657]], "relaxed_in": "r²SCAN+rVV10", "starting_structure": "a calculated one from the Alexandria database", "slab": {"atoms": 60, "thickness_A": 23.7, "surface_cell": {"a": 3.57, "b": 18.77, "gamma": 90.6}}}, "ground_state": {"method": "r²SCAN+rVV10", "program": "dft", "energy_above_hull_meV_per_atom": 113, "magnetic_order": "none"}, "notes_on_the_results": {"notes": ["More than 3.5 Å below the face, neighbouring atoms move 1.1 Å against each other as the slab relaxes, so it may no longer be a piece of this crystal. So its figures are unreliable, and none is given as a value.", "The remaining notes are on the crystal's structure and ground state.", "In r²SCAN+rVV10, a gap as narrow as this crystal's is often half the real one, or less."], "on_the_method": {"known_error": "None applies, since it gives no value."}}, "run_times": {"this_property": ["The learned potential PET-OMat, first guess at the structure, which DFT may not use (20 atoms): 8 s on 4 vCPUs (Intel Xeon).", "The learned potential PET-OMat, screening and relaxations of candidate slabs, 3 runs (at most 128 atoms): from 2.9 min (1 face) to 11 min (13 faces) on 16 vCPUs, summing to 17 min.", "r²SCAN+rVV10 relaxation in a fixed cell, 10 runs (cell with vacuum): from 43 s (20 atoms, 21 k-points, 16 steps) to 14 min (60 atoms, 22 k-points, 28 steps) on 16 vCPUs (AMD EPYC), summing to 36 min.", "r²SCAN+rVV10 single point, 15 runs: from 9 s (20 atoms, 96 k-points) to 2.6 min (60 atoms, 48 k-points, cell with vacuum) on 16 vCPUs (AMD EPYC), summing to 17 min.", "HSE06 single point with band energies (20 atoms, 28 k-points, bands at 4 k-points): 30 s on 32 vCPUs (AMD EPYC).", "HSE06 single point with band energies (20 atoms, 28 k-points, bands at 5 k-points): 41 s on 32 vCPUs (AMD EPYC).", "r²SCAN+rVV10 single point with band energies (20 atoms, 32 k-points, bands at 1 k-point): 7 s on 16 vCPUs (AMD EPYC).", "HSE06 single point, 2 runs (40 atoms, cell with vacuum): 2.0 min (6 k-points) and 3.2 min (12 k-points) on 16 vCPUs (AMD EPYC).", "Together these used 21 vCPU-hours.", "These runs were for 4 cuts of its faces together."]}}